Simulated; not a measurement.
{"formula": "NiHf8Te6", "space_group": "Pmmn", "property": "electric field gradients and quadrupole couplings", "method": {"name": "r²SCAN", "program": "our DFT code", "known_error": "In our tests on 74 crystals, none a known magnet or with a U, 83 quadrupole couplings lay typically 10% from the measured ones, but small ones can be far off, and in four salts with nearly degenerate d orbitals Fe's Mössbauer splittings were mostly 1.6 to 3 times too large."}, "notes": ["The gradients are for atoms at rest. Vzz is the tensor's principal value of largest size. A coupling is the size of eQVzz/h, for the isotope's tabulated quadrupole moment Q (Stone, IAEA, INDC(NDS)-0833, 2021). A site's number counts its element's sites in the structure's order.", "Spin–orbit coupling is left out, which can move the gradients at and beside Hf and Te. In our tests it moved some heavy elements' by next to nothing, and Bi's in Bi₂Se₃ by over half.", "The gradient at Ni is less sure than the known error says. In our repeats of gradients over 0.3 × 10²¹ V/m² that passed our other checks, our DFT code's and VASP's sizes differed by over a quarter at 17 of 48 sites of Ni and 12 of 44 of Ir, against 4% of all others.", "The gradients are those of the magnetic state, whose order, uneven filling of the orbitals or slight distortion can give a site a gradient or an asymmetry that the structure's symmetry forbids. Where it makes a site's atoms differ, the largest is given. An NQR line leaves out the hyperfine field of that order, which would split it."], "caution": "Some of these results are doubtful; see the notes after them.", "values": {"sites": {"Ni": {"Vzz_1e21_V_per_m2": 2.71, "asymmetry": 0.32, "isotope": "61Ni", "quadrupole_coupling_size_MHz": 10.6, "highest_NQR_line_MHz": 5.41}, "Hf1": {"Vzz_1e21_V_per_m2": -16.6, "asymmetry": 0.81, "Vzz_axis": "along c (towards a neighbouring Ni)", "isotope": "177Hf", "quadrupole_coupling_size_MHz": 1351, "highest_NQR_line_MHz": 269}, "Hf2": {"Vzz_1e21_V_per_m2": 9.97, "asymmetry": 0.66, "Vzz_axis": "along b", "isotope": "177Hf", "quadrupole_coupling_size_MHz": 812, "highest_NQR_line_MHz": 166}, "Hf3": {"Vzz_1e21_V_per_m2": 15.3, "asymmetry": 0.01, "Vzz_axis": "at 81° to its shortest bond (to Te)", "isotope": "177Hf", "quadrupole_coupling_size_MHz": 1251, "highest_NQR_line_MHz": 268}, "Hf4": {"Vzz_1e21_V_per_m2": -7.95, "asymmetry": 0.48, "Vzz_axis": "along b", "isotope": "177Hf", "quadrupole_coupling_size_MHz": 648, "highest_NQR_line_MHz": 135}, "Hf5": {"Vzz_1e21_V_per_m2": -2.52, "asymmetry": 0.93, "Vzz_axis": "at 64° to its shortest bond (to Ni)", "isotope": "177Hf", "quadrupole_coupling_size_MHz": 206, "highest_NQR_line_MHz": 40.0}, "Te1": {"Vzz_1e21_V_per_m2": 3.79, "asymmetry": 0.89}, "Te2": {"Vzz_1e21_V_per_m2": 8.69, "asymmetry": 0.35}, "Te3": {"Vzz_1e21_V_per_m2": 5.96, "asymmetry": 0.3}}}, "structure": {"origin_choice": 2, "cell": {"a": 3.752, "b": 25.835, "c": 7.708}, "sites": [["Ni", "2a", 0.25, 0.25, 0.1582], ["Hf", "2a", 0.25, 0.25, 0.5529], ["Hf", "2b", 0.25, 0.75, 0.0811], ["Hf", "4e", 0.25, 0.1515, 0.9398], ["Hf", "4e", 0.25, 0.5529, 0.9412], ["Hf", "4e", 0.25, 0.6869, 0.7349], ["Te", "4e", 0.25, 0.0469, 0.7812], ["Te", "4e", 0.25, 0.0969, 0.2942], ["Te", "4e", 0.25, 0.668, 0.3546]], "relaxed_in": "r²SCAN", "starting_structure": "a calculated one from the Materials Cloud three-dimensional crystals database, as copied in the data set Massive Atomic Diversity"}, "ground_state": {"method": "r²SCAN", "program": "our DFT code", "energy_above_hull_meV_per_atom": 11, "magnetic_order": "ferromagnetic", "kind_of_order_is_decided_in_this_method": false}, "notes_on_the_results": {"notes": ["At Hf2, a coarser mesh of k-points changes the gradient by 5%.", "At Hf5, a coarser mesh of k-points changes the gradient by 8%.", "At Ni, Te1, Te2 and Te3, a coarser mesh of k-points may change the gradient by up to a quarter, or by 0.04 × 10²¹ V/m² where it is small.", "Where the asymmetry is near 1, Vzz's sign and axis say little.", "The remaining notes are on the crystal's structure and ground state.", "The magnetic order is undecided, since the lowest states are too close to rank with confidence. DFT often gives a metal weak moments that the real one lacks, so this one's may not be real."]}, "run_times": {"this_property": ["Our DFT code, r²SCAN single point with electric field gradients, 2 runs (30 atoms, spin-polarised): 2.3 min (72 k-points) and 9.5 min (168 k-points) on 16 vCPUs (AMD EPYC)."]}}